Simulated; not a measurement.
{"material": "amorphous La₀.₆Al₀.₄O₁.₀₉N₀.₂₇ on GaN", "family": "amorphous insulators on GaN and silicon carbide", "design": {"channel": "GaN", "host": "La", "guest": "Al", "share": 0.4, "nitrogen": 0.2}, "what": "one cell of amorphous La₀.₆Al₀.₄O₁.₀₉N₀.₂₇", "formula": "Al18La26N12O48", "method": "Quenched from the melt with the learned potential PET-MAD, which also gave the vibrations, and relaxed with its cell in r²SCAN (our DFT code). The gap with vibrations is from one snapshot, so its difference from the gap at rest is noisy. A gap is at Γ. It passes over one filled level for every 20 anions, and up to as many empty ones that are spread over fewer than ten atoms. The optical permittivity is from r²SCAN in VASP.", "check_against_measurements": {"summary": "Barriers for holes were compared with 18 photoemission values from three groups, mostly of simple oxides on GaN. A change of insulator within one group's values was 0.63 eV off, against 1.03 eV for predicting no change, but among the metal oxides alone it was hardly better than predicting no change. Barriers for electrons failed the same check (1.6 eV off, no better than no change), and oxynitrides, the interface's own dipole and the other properties are unchecked.", "properties": {"barrier for holes": {"bar": "missed, with an error in a change of 0.63 eV, where 0.5 was allowed and predicting no change gives 1.03", "least_change_taken_as_resolved": "0.65 eV"}}, "failed": {"barrier for electrons": "an error in a change of 1.63 eV, against a bar of 0.50 and 1.60 for predicting no change"}}, "known_limit": "Against 12 measured cases on GaN and SiC, ten of this method's conduction edges were within about 0.8 eV, as often high as low. MgO's was about 3 eV too low, and that of an oxide of Al and Ti 1.5 eV too high. So a change in the barrier for electrons between insulators was no better than predicting none.", "caveats": ["By our own rule, a cell is partly crystallised if its cations' strongest Bragg peak is over half a perfect crystal's. Glassy ones have 0.15 to 0.4 of it, and some lie between.", "The hybrid's gaps of these glasses can miss those of real films by about 2 eV either way. Silica's is 9.9 eV against a measured 8.9 (Afanas'ev and Stesmans, 2000), and MgO's barriers on GaN are 2.3 eV for holes and 0.1 for electrons, against a measured 1.2 and 2.8 (Supardan and colleagues, 2019)."], "quench_ps": 13.8, "partly_crystallised": false, "density_g_cm3": 5.059, "optical_permittivity_zz": 4.024, "gap_ev": {"r2scan": 2.955, "hse06": 3.745, "dielectric_dependent_pbe0": 4.464, "dielectric_dependent_pbe0_with_vibrations": 4.29}, "cations": {"Al": {"anions_around": 4.056, "median_bond_angstrom": 1.807}, "La": {"anions_around": 6.192, "median_bond_angstrom": 2.481}}, "largest_force_left_ev_angstrom": 0.039, "structure_from_learned_potential": {"lattice_angstrom": [[11.837, 0.0, 0.0], [0.0, 11.837, 0.0], [0.0, 0.0, 11.837]], "sites_fractional": [["O", 0.1847, 0.5488, 0.7496], ["Al", 0.2588, 0.1578, 0.1875], ["Al", 0.3062, 0.3499, 0.0125], ["Al", 0.7464, 0.164, 0.2768], ["O", 0.7661, 0.0153, 0.2681], ["O", 0.7562, 0.4528, 0.1308], ["La", 0.4001, 0.9928, 0.3592], ["Al", 0.4412, 0.2117, 0.9169], ["Al", 0.8497, 0.4002, 0.2337], ["La", 0.6393, 0.3947, 0.93], ["O", 0.795, 0.8085, 0.4348], ["N", 0.7965, 0.2971, 0.8428], ["Al", 0.5144, 0.258, 0.1712], ["La", 0.8923, 0.4554, 0.756], ["O", 0.772, 0.1005, 0.6973], ["O", 0.9885, 0.9282, 0.8167], ["O", 0.1835, 0.3047, 0.4893], ["O", 0.6343, 0.1649, 0.1754], ["La", 0.902, 0.7779, 0.7314], ["O", 0.4758, 0.4026, 0.5305], ["La", 0.5917, 0.5503, 0.1984], ["Al", 0.1243, 0.5941, 0.612], ["O", 0.3764, 0.416, 0.7227], ["O", 0.1291, 0.6629, 0.9764], ["N", 0.0127, 0.929, 0.406], ["La", 0.6381, 0.0152, 0.8428], ["O", 0.5356, 0.3624, 0.2807], ["La", 0.6641, 0.388, 0.4631], ["O", 0.8531, 0.4335, 0.3773], ["Al", 0.7378, 0.2473, 0.703], ["N", 0.0039, 0.4604, 0.9278], ["O", 0.4413, 0.1571, 0.475], ["La", 0.4295, 0.6001, 0.499], ["N", 0.5296, 0.7452, 0.5723], ["La", 0.8144, 0.9984, 0.5065], ["N", 0.2742, 0.4919, 0.9535], ["O", 0.2317, 0.1209, 0.3266], ["Al", 0.1961, 0.1624, 0.9866], ["O", 0.2381, 0.0501, 0.0814], ["La", 0.1521, 0.7893, 0.4201], ["N", 0.466, 0.3186, 0.0367], ["La", 0.1302, 0.0716, 0.4828], ["La", 0.9759, 0.3172, 0.5065], ["O", 0.0641, 0.7296, 0.6194], ["La", 0.6241, 0.6634, 0.7337], ["O", 0.6498, 0.5754, 0.4047], ["Al", 0.6564, 0.0118, 0.1529], ["O", 0.9998, 0.669, 0.333], ["O", 0.032, 0.3052, 0.7064], ["Al", 0.5839, 0.1323, 0.5106], ["O", 0.5494, 0.8075, 0.9151], ["N", 0.2297, 0.6003, 0.2107], ["La", 0.901, 0.8553, 0.2645], ["N", 0.6037, 0.9796, 0.4906], ["O", 0.0567, 0.1308, 0.9484], ["O", 0.2619, 0.8971, 0.8958], ["O", 0.4902, 0.9654, 0.7083], ["O", 0.4787, 0.0724, 0.9455], ["O", 0.5297, 0.2663, 0.8112], ["Al", 0.3438, 0.709, 0.2229], ["O", 0.7085, 0.861, 0.6983], ["O", 0.2258, 0.5998, 0.5005], ["O", 0.1806, 0.0893, 0.6835], ["O", 0.9827, 0.4442, 0.1794], ["O", 0.8541, 0.2516, 0.2278], ["La", 0.2225, 0.2816, 0.7021], ["La", 0.111, 0.5083, 0.3195], ["La", 0.9663, 0.1221, 0.7623], ["La", 0.7246, 0.7777, 0.0173], ["N", 0.3813, 0.7079, 0.0687], ["O", 0.6982, 0.1867, 0.4166], ["Al", 0.132, 0.5331, 0.8948], ["La", 0.3574, 0.3, 0.3946], ["O", 0.6147, 0.4614, 0.7291], ["Al", 0.5777, 0.8888, 0.6142], ["O", 0.4048, 0.1718, 0.2241], ["Al", 0.5127, 0.358, 0.6849], ["O", 0.4561, 0.6659, 0.312], ["O", 0.2702, 0.9264, 0.5068], ["O", 0.4256, 0.6355, 0.817], ["Al", 0.3317, 0.5246, 0.8092], ["La", 0.3028, 0.9353, 0.7116], ["O", 0.8435, 0.6684, 0.8845], ["Al", 0.4771, 0.6802, 0.9517], ["N", 0.1971, 0.2754, 0.1055], ["La", 0.943, 0.6071, 0.0551], ["O", 0.0139, 0.5061, 0.5617], ["O", 0.8076, 0.341, 0.6043], ["O", 0.7151, 0.7186, 0.2055], ["O", 0.5929, 0.591, 0.9898], ["La", 0.8512, 0.62, 0.464], ["O", 0.5384, 0.9362, 0.2107], ["O", 0.9554, 0.1278, 0.5553], ["O", 0.6065, 0.2425, 0.6168], ["La", 0.088, 0.904, 0.9769], ["La", 0.4013, 0.9214, 0.0401], ["Al", 0.2546, 0.615, 0.0556], ["N", 0.7121, 0.9676, 0.0196], ["N", 0.2902, 0.2355, 0.8917], ["O", 0.949, 0.8046, 0.0801], ["La", 0.615, 0.7973, 0.3649], ["O", 0.2992, 0.8429, 0.2702], ["O", 0.8039, 0.6199, 0.6518], ["La", 0.9753, 0.2988, 0.0344]]}, "structure_after_r2scan": {"lattice_angstrom": [[12.017, -0.033, -0.429], [-0.033, 12.017, 0.294], [-0.429, 0.294, 11.463]], "sites_fractional": [["O", 0.1797, 0.5471, 0.7444], ["Al", 0.2682, 0.1532, 0.185], ["Al", 0.3095, 0.3471, 0.0074], ["Al", 0.7445, 0.1716, 0.2898], ["O", 0.7646, 0.0258, 0.2885], ["O", 0.7365, 0.4425, 0.129], ["La", 0.4067, 0.994, 0.3738], ["Al", 0.44, 0.2131, 0.9195], ["Al", 0.8423, 0.3992, 0.2326], ["La", 0.6437, 0.3931, 0.9372], ["O", 0.7985, 0.8156, 0.4414], ["N", 0.7981, 0.3045, 0.8533], ["Al", 0.517, 0.259, 0.1761], ["La", 0.9, 0.4488, 0.7514], ["O", 0.7749, 0.1029, 0.7098], ["O", 0.0014, 0.9257, 0.8071], ["O", 0.1724, 0.3215, 0.4607], ["O", 0.6361, 0.1708, 0.1756], ["La", 0.9039, 0.7742, 0.7349], ["O", 0.4643, 0.3986, 0.5265], ["La", 0.5838, 0.5525, 0.1935], ["Al", 0.1147, 0.5974, 0.6047], ["O", 0.3753, 0.427, 0.7176], ["O", 0.1359, 0.6603, 0.968], ["N", 0.0366, 0.9272, 0.3523], ["La", 0.6334, 0.0219, 0.8543], ["O", 0.5348, 0.3632, 0.2834], ["La", 0.6577, 0.3977, 0.4688], ["O", 0.8369, 0.4396, 0.3756], ["Al", 0.7424, 0.2469, 0.7118], ["N", 0.0118, 0.4592, 0.931], ["O", 0.4396, 0.1605, 0.4834], ["La", 0.4179, 0.5966, 0.5298], ["N", 0.5317, 0.7469, 0.5742], ["La", 0.7941, 0.9965, 0.5142], ["N", 0.2772, 0.4912, 0.9548], ["O", 0.2418, 0.1221, 0.3286], ["Al", 0.1988, 0.1629, 0.9785], ["O", 0.2472, 0.0493, 0.0798], ["La", 0.1612, 0.7889, 0.379], ["N", 0.4659, 0.3207, 0.0348], ["La", 0.1206, 0.0636, 0.4617], ["La", 0.9611, 0.3112, 0.4911], ["O", 0.0359, 0.7173, 0.6115], ["La", 0.6413, 0.6536, 0.7397], ["O", 0.6592, 0.5824, 0.4106], ["Al", 0.6543, 0.0178, 0.1657], ["O", 0.9964, 0.6665, 0.314], ["O", 0.0369, 0.2998, 0.6981], ["Al", 0.5825, 0.1396, 0.5207], ["O", 0.5386, 0.8164, 0.927], ["N", 0.2264, 0.6042, 0.2124], ["La", 0.8868, 0.8683, 0.2503], ["N", 0.597, 0.9869, 0.5023], ["O", 0.0592, 0.1264, 0.9465], ["O", 0.2619, 0.894, 0.9019], ["O", 0.4884, 0.9605, 0.714], ["O", 0.4805, 0.0751, 0.9547], ["O", 0.5251, 0.2675, 0.8134], ["Al", 0.3504, 0.6988, 0.2269], ["O", 0.7072, 0.8586, 0.7141], ["O", 0.2187, 0.6126, 0.503], ["O", 0.1838, 0.0948, 0.669], ["O", 0.9748, 0.4388, 0.1856], ["O", 0.8579, 0.2533, 0.2541], ["La", 0.2219, 0.2877, 0.6833], ["La", 0.1132, 0.5053, 0.3335], ["La", 0.9763, 0.1161, 0.7521], ["La", 0.7217, 0.7768, 0.015], ["N", 0.396, 0.6878, 0.0753], ["O", 0.6916, 0.1915, 0.4264], ["Al", 0.1349, 0.5313, 0.8922], ["La", 0.3549, 0.3004, 0.3829], ["O", 0.6079, 0.4657, 0.7154], ["Al", 0.5738, 0.8863, 0.6257], ["O", 0.4124, 0.1698, 0.2282], ["Al", 0.5076, 0.3588, 0.6834], ["O", 0.4531, 0.6483, 0.3317], ["O", 0.2638, 0.921, 0.5022], ["O", 0.414, 0.6427, 0.8054], ["Al", 0.3283, 0.5263, 0.8072], ["La", 0.3008, 0.9396, 0.7135], ["O", 0.8384, 0.6676, 0.8928], ["Al", 0.4739, 0.6839, 0.9433], ["N", 0.203, 0.2713, 0.0979], ["La", 0.9668, 0.6148, 0.0618], ["O", 0.0171, 0.5011, 0.5443], ["O", 0.8109, 0.3334, 0.6059], ["O", 0.702, 0.7127, 0.2039], ["O", 0.5937, 0.5948, 0.9704], ["La", 0.862, 0.6251, 0.4569], ["O", 0.5414, 0.9427, 0.2243], ["O", 0.949, 0.1186, 0.5375], ["O", 0.6078, 0.2468, 0.6256], ["La", 0.0966, 0.9097, 0.9852], ["La", 0.4078, 0.9148, 0.0512], ["Al", 0.2618, 0.609, 0.0561], ["N", 0.7162, 0.965, 0.0409], ["N", 0.2899, 0.2384, 0.8844], ["O", 0.9547, 0.8072, 0.0751], ["La", 0.6105, 0.7814, 0.3764], ["O", 0.3192, 0.8386, 0.2557], ["O", 0.8079, 0.6141, 0.653], ["La", 0.9874, 0.2986, 0.0393]]}, "run_times": ["r²SCAN and HSE06 on the channel's crystal in our DFT code (4 atoms): 11 s on 16 vCPUs (Intel Xeon).", "melt, quench and vibrations of the glass with PET-MAD, 6 runs (104 atoms): 927 to 2,038 s each on 4 vCPUs (AMD EPYC, Intel Xeon).", "r²SCAN relaxation of the glass in our DFT code, 6 runs (104 atoms): 175 to 790 s each on 16 vCPUs (AMD EPYC, Intel Xeon).", "levels of the glass in our DFT code, once with HSE06 and twice with dielectric-dependent PBE0, 6 runs (104 atoms): 253 to 510 s each on 16 vCPUs (AMD EPYC, Intel Xeon).", "melt and quench of the insulator on the channel with PET-MAD, 10 runs (285 atoms): 691 to 1,553 s each on 16 vCPUs (AMD EPYC, Intel Xeon).", "r²SCAN relaxation of the stack in our DFT code, 10 runs (375 atoms): 500 to 1,918 s each on 16 vCPUs (AMD EPYC, Intel Xeon)."]}